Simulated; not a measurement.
{"formula": "BeS", "space_group": "P-3m1", "property": "spin–orbit splittings at the band edges", "method": {"name": "r²SCAN with spin–orbit coupling", "program": "dft", "known_error": "In our tests on 11 semiconductors with no atom heavier than tellurium, r²SCAN's split-off energies were typically 5% under the measured ones (in Carrier and Wei, arXiv:cond-mat/0403409), while its gaps are usually too narrow, and its spin splittings have had only one test against measurement (Sakano et al., arXiv:1205.3005)."}, "notes": ["The bands, and so the gap, were made self-consistent with spin–orbit coupling, with no atom moved.", "The crystal has an inversion, which with time reversal keeps every level twofold, so no band's spins are split.", "Coordinates of k are in the reciprocal axes of the conventional cell.", "The remaining notes are on the crystal's structure and ground state.", "The gap in r²SCAN+rVV10 is typically 20 to 30% too narrow, by our tests."], "structure": {"cell": {"a": 3.466, "c": 6.074}, "sites": [["Be", "2d", "1/3", "2/3", 0.1332], ["S", "2d", "1/3", "2/3", 0.7707]], "relaxed_in": "r²SCAN+rVV10", "starting_structure": "a calculated one from the Alexandria database"}, "values": {"r²SCAN_gap_without_the_coupling_eV": 4.03, "r²SCAN_gap_with_the_coupling_eV": 4.03, "valence_top_at": "near k = (0.09, 0.03, 0)", "conduction_bottom_at": "near k = (0.49, 0, 0.38)", "valence_spin_splitting_meV": 0, "valence_spin_splitting_coefficient_α_eV_Å": 0, "conduction_spin_splitting_meV": 0, "conduction_spin_splitting_coefficient_α_eV_Å": 0}, "measured": ["Measured on BeS (F-43m): band gap 5.5 eV."], "ground_state": {"method": "r²SCAN+rVV10", "program": "dft", "energy_above_hull_meV_per_atom": 137, "magnetic_order": "none"}, "notes_on_the_results": {"notes": ["Without the coupling, neither edge is a threefold level that lies clear of the other bands, so no split-off energy is given.", "The remaining notes are on the crystal's structure and ground state.", "The crystal's relaxation began in space group C2/m with 4 atoms in the primitive cell, and ended within 0.03 Å of the higher symmetry of space group P-3m1.", "The crystal lies 137 meV per atom above another structure of this formula, a measured one (COD 9008836) in space group F-43m."]}, "run_times": {"this_property": ["r²SCAN single point, 2 runs (4 atoms): 6 s (147 k-points) and 8 s (576 k-points) on 4 vCPUs (AMD EPYC).", "r²SCAN single point with band energies, 3 runs (4 atoms, 147 k-points): from 5 s (bands at 67 k-points) to 8 s (bands at 244 k-points) on 4 vCPUs (AMD EPYC), summing to 18 s.", "r²SCAN+SOC single point with band energies (4 atoms, 147 k-points, with a search for the band edges over many further k-points): 9 s on 4 vCPUs (AMD EPYC).", "Together these used 2.7 vCPU-minutes."]}}